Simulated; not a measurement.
{"formula": "Pd2Pt3In2", "space_group": "C2/m", "property": "electric field gradients and quadrupole couplings", "method": {"name": "r²SCAN", "program": "our DFT code", "known_error": "These runs use's own PAW data, which differ from the ground state's."}, "notes": ["The gradients are for atoms at rest. Vzz is the tensor's principal value of largest size. A coupling is the size of eQVzz/h, for the isotope's tabulated quadrupole moment Q (Stone, IAEA, INDC(NDS)-0833, 2021). A site's number counts its element's sites in the structure's order.", "Spin–orbit coupling is left out, which can move the gradients at and beside Pt and In. In our tests it moved some heavy elements' by next to nothing, and Bi's in Bi₂Se₃ by over half."], "caution": "Some of these results are doubtful; see the notes after them.", "values": {"sites": {"Pd": {"Vzz_1e21_V_per_m2": -1.85, "asymmetry": 0.36, "isotope": "105Pd", "quadrupole_coupling_size_MHz": 29.5, "highest_NQR_line_MHz": 8.65}, "Pt1": {"Vzz_1e21_V_per_m2": -13.0, "asymmetry": 0.12, "Vzz_axis": "at 43° to its shortest bond (to Pt)"}, "Pt2": {"Vzz_1e21_V_per_m2": 7.51, "asymmetry": 0.03, "Vzz_axis": "at 47° to its shortest bond (to In)"}, "In": {"Vzz_1e21_V_per_m2": 5.92, "asymmetry": 0.04, "isotope": "115In", "quadrupole_coupling_size_MHz": 110, "highest_NQR_line_MHz": 18.4}}}, "structure": {"cell": {"a": 8.788, "b": 4.037, "c": 6.572, "beta": 99.62}, "sites": [["Pd", "4i", 0.1396, 0, 0.4235], ["Pt", "2a", 0, 0, 0], ["Pt", "4i", 0.2825, 0, 0.8523], ["In", "4i", 0.4242, 0, 0.2742]], "relaxed_in": "r²SCAN", "starting_structure": "a calculated one from the Alexandria database"}, "ground_state": {"method": "r²SCAN", "program": "our DFT code", "energy_above_hull_meV_per_atom": 74, "magnetic_order": "none"}, "notes_on_the_results": {"notes": ["By Löwdin's projections in our DFT code, Pt1's d orbitals hold 9.08 electrons, and dxy + dx²−y² − (dxz + dyz)/2 − dz² is −0.05, with z along the axis of Vzz; Pt2's d orbitals hold 9.12 electrons, and dxy + dx²−y² − (dxz + dyz)/2 − dz² is +0.04, with z along the axis of Vzz. These counts move charge from anions to cations, so they compare only between sites with like neighbours, and to about 0.03 electron. A positive imbalance makes Vzz more positive, but uneven p orbitals, which aren't counted, often outweigh it.", "The gradient at Pd, Pt1 and Pt2 is what is left of large parts that cancel. In our repeats of gradients over 0.3 × 10²¹ V/m² that passed our other checks, our DFT code's and VASP's sizes differed by over a quarter at 3 of 36 sites of Pd.", "At Pd and In, a coarser mesh of k-points may change the gradient by up to a quarter, or by 0.04 × 10²¹ V/m² where it is small.", "We haven't compared a gradient at Pt1 and Pt2 with measurement, so the known error doesn't cover it."]}, "run_times": {"this_property": ["Our DFT code, r²SCAN single point with electric field gradients (7 atoms, 3,520 k-points): 71 s on 16 vCPUs (Intel Xeon).", "Our DFT code, r²SCAN single point with electric field gradients on a coarser k-mesh as a check (7 atoms, 1,600 k-points): 74 s on 4 vCPUs (Intel Xeon).", "Our DFT code, r²SCAN single point (7 atoms, 784 k-points): 14 s on 16 vCPUs (AMD EPYC).", "Together these used 28 vCPU-minutes."]}}